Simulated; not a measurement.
{"material": "Fm-3m HfN(100) on Fd-3m LaMg₂(100)", "family": "joints between two conductors", "design": {"substrate": "LaMg2", "film": "HfN", "fit": 1}, "method": "One abrupt interface between two stoichiometric slabs in vacuum, at 0 K, with the film strained to the substrate. Indices are on the axes of each space group's standard setting. Each crystal was relaxed beforehand in r²SCAN+rVV10 in VASP. The learned potential PET-MAD ranked its faces and endings, and with D3 chose the arrangement, and but for magnetic metals and some other magnets set the film's thinning and inner displacements and each slab's far face, which DFT holds as they are. r²SCAN+rVV10 in our DFT code (PAW, 480 eV, dipole correction) relaxed up to 6 Å on each side of the interface, and the same atoms of each slab alone, for up to three pairs of endings. The values are those of the pair with the highest work of separation less the cost of its two cuts, which is the potential's less what the bare slabs gain in DFT.", "check_against_measurements": {"summary": "The works were compared with published values for 30 pairs. The 6 pairs of solid elements, whose values rest on estimated surface energies, were 0.27 J/m² off (root mean square), but the 24 of a metal on a carbide, nitride or boride, mostly measured as liquid drops and then raised by 28% (the median by which the solid metals' calculated surface energies exceed their liquids' measured surface tensions), were 1.3 J/m² too high on average, and their differences hardly beat predicting none (1.15 against 1.26 J/m²). The work functions of 41 faces, nearly all of elements, were 0.31 eV off, and 0.11 eV too low on average. Works between other compounds, and the distance, are unchecked. About a fifth of the library was added after this comparison: most of its magnets, ordered alloys and semimetals, every crystal of over 24 atoms, and those with Pr, Nd or a noble gas.", "properties": {"work of separation": {"bar": "missed, with an error in a change of 1.18 J/m², against a bar of 0.45 and 1.44 for predicting no change", "least_change_taken_as_resolved": "1.45 J/m²"}, "contact potential": {"bar": "missed, with an error in a change of 0.41 eV, against a bar of 0.30 and 0.82 for predicting no change", "least_change_taken_as_resolved": "0.45 eV"}}}, "warnings": ["Nothing tests how far the two crystals would react in time, or whether this interface could be grown. Other faces, endings or oxygen contents can give very different values."], "substrate": {"formula": "LaMg2", "space_group": "Fd-3m", "lattice_lengths_A": [8.759, 8.759, 8.759], "face": "(100)", "cells_in_the_ending": 1, "outer_planes_before_relaxing": "Mg₂, La at 1.1 Å, Mg₂ at 2.2 Å", "on_the_relaxed_bare_face": "each element's outermost atom lies at a depth of 0.0 Å for Mg and 1.0 Å for La", "bare_work_function_eV": 3.53}, "film": {"formula": "HfN", "space_group": "Fm-3m", "lattice_lengths_A": [4.514, 4.514, 4.514], "face": "(100)", "cells_in_the_ending": 1, "outer_planes_before_relaxing": "HfN, HfN at 2.3 Å", "on_the_relaxed_bare_face": "each element's outermost atom lies at a depth of 0.0 Å for N and 0.2 Å for Hf", "note": "The lattice lengths are the unstrained crystal's, and the bare levels the strained film's.", "bare_work_function_eV": 2.33}, "fit": "4 cells of HfN(100) on 1 of LaMg₂(100), with [01-1] along [011], in 38.4 Å² and 66 atoms; the film is strained by −3.0% and −3.0% in the plane and +1.1% along its normal", "values": {"work_of_separation_J_per_m2": 1.89, "shortest_distance_across_A": 2.27, "contact_potential_eV": -1.2}, "standard_errors": {}, "definitions": {"work_of_separation_J_per_m2": "The energy to part the interface into two relaxed slabs, with the film still strained.", "shortest_distance_across_A": "The shortest distance between an atom of the substrate and one of the film.", "contact_potential_eV": "The film's work function less the substrate's, on the bare faces that join."}, "search": ["the learned potential PET-MAD, with D3's dispersion, relaxed 30 placings of 3 pairs of endings, and has a work of separation of 1.71 J/m² for this one", "LaMg₂ ends, before relaxing and in one cell of its face, in Mg₂, La at 1.1 Å, Mg₂ at 2.2 Å", "HfN ends, before relaxing and in one cell of its face, in HfN, HfN at 2.3 Å"], "other_endings": ["in the same DFT with LaMg₂ ending in La, Mg₂ at 1.1 Å, La at 2.2 Å, which ranks 0.23 J/m² behind: contact potential −0.62 eV and work of separation 1.66 J/m², with a bare work function of 2.94 eV for LaMg₂ and N–La nearest across (its joined cell's furthest atom, of La, moved 0.62 Å)", "in the same DFT with LaMg₂ ending in Mg, La at 1.1 Å, Mg₂ at 2.2 Å (the cut goes through a plane of Mg₂, and leaves it partly filled, with Mg), which ranks 0.32 J/m² behind: contact potential −0.90 eV and work of separation 1.64 J/m², with a bare work function of 3.23 eV for LaMg₂ and N–Mg nearest across (its joined cell's furthest atom, of Mg, moved 1.22 Å; less sure, for a rearranged joined cell)"], "bonding": "shortest distance across 2.27 Å (N–Mg, the film's atom first); contacts within 1.17 times their covalent radii and 0.7 Å of both atoms' shortest: N–Mg 5.2 per nm² at 2.27 Å, Hf–La 5.2 per nm² at 3.35 Å", "structure": {"cell_A": [[6.193, 0.0, 0.0], [0.0, 6.193, 0.0], [0.0, 0.0, 38.4]], "symbols": "La Mg Mg La Mg Mg La Mg Mg La Mg Mg La Mg Mg La Mg Mg Hf N Hf N Hf N Hf N Hf N Hf N Hf N Hf N Hf N Hf N Hf N Hf N Hf N Hf N Hf N Hf N Hf N Hf N Hf N Hf N Hf N Hf N Hf N Hf N", "substrate_atoms": 18, "positions_from_the_learned_potential_A": [[3.1, 3.09, 6.7], [4.66, 6.19, 7.47], [1.53, 6.19, 7.47], [6.19, 3.09, 8.52], [3.1, 1.55, 9.67], [3.1, 4.64, 9.66], [6.19, 0.0, 10.74], [1.55, 3.1, 11.81], [4.65, 3.1, 11.81], [3.1, 0.0, 12.91], [0.0, 4.64, 13.98], [6.19, 1.55, 13.98], [3.09, 3.11, 14.95], [4.66, 0.01, 16.12], [1.52, 0.01, 16.12], [6.19, 3.11, 17.24], [3.09, 1.63, 17.96], [3.09, 4.59, 17.96], [3.09, 1.56, 31.46], [1.54, 3.11, 31.7], [1.54, 3.11, 29.28], [3.09, 1.56, 29.29], [3.08, 1.57, 27.01], [1.54, 3.11, 27.01], [1.54, 3.11, 24.71], [3.09, 1.56, 24.77], [3.08, 1.55, 22.49], [1.54, 3.11, 22.42], [1.54, 3.11, 20.23], [3.09, 1.56, 20.22], [6.19, 1.56, 31.46], [4.64, 3.11, 31.7], [4.63, 3.11, 29.28], [6.18, 1.56, 29.29], [6.18, 1.57, 27.01], [4.63, 3.11, 27.01], [4.63, 3.11, 24.71], [6.18, 1.56, 24.76], [6.18, 1.56, 22.47], [4.63, 3.11, 22.42], [4.63, 3.11, 20.22], [6.19, 1.57, 20.13], [3.09, 4.66, 31.46], [1.54, 0.02, 31.7], [1.54, 0.02, 29.28], [3.09, 4.66, 29.29], [3.08, 4.66, 27.01], [1.54, 0.02, 27.01], [1.53, 0.02, 24.7], [3.09, 4.66, 24.77], [3.08, 4.67, 22.49], [1.54, 0.01, 22.36], [1.51, 0.01, 20.08], [3.09, 4.66, 20.22], [6.19, 4.66, 31.46], [4.64, 0.02, 31.7], [4.63, 0.02, 29.28], [6.18, 4.66, 29.29], [6.18, 4.66, 27.01], [4.63, 0.02, 27.01], [4.63, 0.01, 24.7], [6.18, 4.66, 24.76], [6.18, 4.67, 22.47], [4.63, 0.01, 22.36], [4.66, 0.01, 20.09], [6.19, 4.65, 20.13]], "relaxed_positions_A": [[3.1, 3.09, 6.7], [4.66, 6.19, 7.47], [1.53, 6.19, 7.47], [6.19, 3.09, 8.52], [3.1, 1.55, 9.67], [3.1, 4.64, 9.66], [6.19, 0.0, 10.74], [1.55, 3.1, 11.81], [4.65, 3.1, 11.81], [3.1, 0.0, 12.91], [-0.0, 4.66, 14.01], [6.19, 1.55, 14.01], [3.1, 3.1, 14.91], [4.68, 0.01, 16.18], [1.51, 0.01, 16.18], [6.19, 3.1, 17.31], [3.09, 1.64, 18.02], [3.09, 4.57, 18.02], [3.1, 1.56, 31.55], [1.55, 3.11, 31.79], [1.54, 3.11, 29.37], [3.09, 1.56, 29.38], [3.09, 1.56, 27.1], [1.54, 3.11, 27.1], [1.54, 3.11, 24.76], [3.09, 1.56, 24.87], [3.09, 1.55, 22.55], [1.54, 3.11, 22.46], [1.54, 3.11, 20.28], [3.09, 1.55, 20.29], [6.19, 1.56, 31.55], [4.64, 3.11, 31.79], [4.64, 3.11, 29.37], [6.19, 1.56, 29.38], [6.19, 1.56, 27.1], [4.64, 3.11, 27.1], [4.64, 3.11, 24.76], [6.19, 1.56, 24.87], [6.19, 1.55, 22.56], [4.64, 3.11, 22.46], [4.64, 3.11, 20.28], [6.19, 1.56, 20.23], [3.1, 4.66, 31.55], [1.55, 0.01, 31.79], [1.54, 0.01, 29.37], [3.09, 4.66, 29.38], [3.09, 4.66, 27.1], [1.54, 0.01, 27.1], [1.54, 0.01, 24.76], [3.09, 4.66, 24.87], [3.09, 4.67, 22.55], [1.54, 0.01, 22.4], [1.51, 0.01, 20.13], [3.09, 4.66, 20.29], [6.19, 4.66, 31.55], [4.64, 0.01, 31.79], [4.64, 0.01, 29.37], [6.19, 4.66, 29.38], [6.19, 4.66, 27.1], [4.64, 0.01, 27.1], [4.64, 0.01, 24.76], [6.19, 4.65, 24.87], [6.19, 4.66, 22.57], [4.64, 0.01, 22.4], [4.67, 0.01, 20.13], [6.19, 4.65, 20.23]], "largest_force_eV_per_A": 0.022}, "run_times": ["structure search with the learned potential PET-MAD and D3 (66 atoms): 100 s on 16 vCPUs (Intel Xeon).", "r²SCAN+rVV10 relaxation of a slab in our DFT code, 6 runs (18 to 66 atoms): 27 to 576 s each on 16 vCPUs (AMD EPYC, Intel Xeon).", "r²SCAN+rVV10 single point of a slab in our DFT code, 6 runs (18 to 66 atoms): 16 to 199 s each on 16 vCPUs (AMD EPYC, Intel Xeon).", "r²SCAN+rVV10 relaxation of a slab in our DFT code (48 atoms): 420 s on 16 vCPUs (AMD EPYC).", "r²SCAN+rVV10 single point of a slab in our DFT code (48 atoms): 174 s on 16 vCPUs (AMD EPYC)."]}